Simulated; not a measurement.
{"material": "amorphous SiO₂/largely crystalline HfO₂ with an oxide layer of 75% Tl and 25% La", "family": "dipole layers between amorphous silica and largely crystalline hafnia", "design": {"dopant": "Tl", "codopant": "La", "share": 25}, "added_cations_1e14_per_cm2": {"La": 1.81, "Tl": 5.44}, "method": "Learned potentials made this structure. NEP89 quenched the two films, and PET-MAD relaxed them, and then, with every mass set to 25 u, melted the middle of the stack at 5000 K, held it at 3200 K for 4.5 ps, cooled it to 1400 K in 9 ps and then to 100 K, and relaxed it. r²SCAN at 500 eV (PAW, Γ point, dipole correction) then relaxed it for up to 12 steps, towards 0.12 eV/Å. Atoms tagged 0 stayed where the potentials put them, and those tagged 2 moved as one body. The undoped stacks' and crystalline oxides' values were calculated beforehand in the DFT code, with the same PAW files. A threshold shift is the vacuum step of a blank, which is the same stack with a layer of HfO₂, less this stack's.", "check_against_measurements": "This method missed its check: for six elements, differences between mean shifts were 0.32 V off, where 0.25 was allowed and predicting no change gives 0.44. That supports a large change's direction, and not its size. The other quantities are unchecked. No measured shift was compared for Tl.", "limits": "There is no silicon channel, gate metal or fixed charge, and the layer was put at the interface by hand. The potentials have no explicit long-range electrostatics. PET-MAD's energies favour large dipoles more than r²SCAN's do, so it probably exaggerates differences between layers. The slab's free faces can set its gap. The melt's height is fixed by an assumed volume for each oxide, which the added thickness mostly repeats.", "note": "This is one small glass. Its step scatters from glass to glass by 0.6 to 1.2 V, depending on the layer, so only the mean of many is a prediction. A state's shares are as the DFT code divides it among the atoms, and another division would give other shares.", "zero_of_the_shifts": "The blank only adds HfO₂ to HfO₂, which should shift nothing, yet its vacuum step lies 0.26 ± 0.05 V from that of the stack with no layer, for an unknown cause. So the zero of these shifts is unsure by about that much, and those from the blank were mostly more negative than the measured ones.", "threshold_shift_of_all_cells_V": {"mean": -1.09, "standard_error": 0.087, "cells": 125, "mean_from_the_stack_with_no_layer": -0.82}, "r2SCAN": {"vacuum_step_hafnia_less_silica_eV": -0.016, "slab_gap_eV": 3.031, "highest_filled_state_shares": {"O": 0.6, "Si": 0.01, "Hf": 0.02, "Tl": 0.36, "La": 0.0}, "lowest_empty_state_shares": {"O": 0.56, "Si": 0.31, "Hf": 0.0, "Tl": 0.13, "La": 0.0}, "threshold_shift_V": -1.504, "largest_force_left_eV_per_angstrom": 0.105, "dopants": {"La": {"effective_coordination_number": 6.36, "oxygen_bond_angstrom": 2.462, "share_of_its_oxygens_on_Si": 0.33, "share_of_its_oxygens_on_Hf": 0.83}, "Tl": {"effective_coordination_number": 3.45, "oxygen_bond_angstrom": 2.63, "share_of_its_oxygens_on_Si": 0.67, "share_of_its_oxygens_on_Hf": 0.5}}, "Si_O_Si_bridges": 44, "oxygens_on_one_Si": 8, "O_O_bonds": 0}, "structure_from_the_learned_potentials": {"cell_angstrom": [10.5, 10.5, 29.0], "elements": "O Si O Si O O O Si O O Si Si O O Si Si O Si O Si O O O O O O Si O O Si Si O Si O O O O O O O O O Si O Si Si Si Si O O O O O O O O Si Si O O O O Si Si O O Si O O O O Si O O Hf O Hf O O O O O O O Hf Hf O Hf O O O O O O O O O O O Hf O Hf O O O Hf Hf O Hf O Hf O O O O Hf O O O O O Hf Hf Hf O Hf O Hf O O O O O Hf Hf O Hf Hf Hf O Hf O Hf O Tl La La O O Tl Tl O O O Tl O Tl Tl", "tags": "10011010111001110001011000111001110010000001100101111000100010110011111012112111111111122212211122222221211122212221212122211111222121122221112211111111111111", "positions_angstrom": [[6.818, 1.873, 11.78], [8.084, 5.656, 6.481], [2.458, 1.23, 7.678], [2.83, 2.733, 14.973], [4.197, 6.26, 9.81], [4.621, 7.228, 5.386], [1.914, 3.049, 9.768], [8.967, 0.831, 7.066], [4.065, 7.516, 12.07], [5.711, 8.678, 13.673], [2.876, 3.57, 12.09], [7.81, 8.662, 6.683], [7.625, 8.585, 8.316], [8.358, 6.051, 10.622], [3.25, 6.539, 11.087], [6.811, 9.414, 9.531], [8.011, 5.58, 8.11], [2.859, 3.557, 5.648], [8.404, 7.239, 6.154], [7.451, 5.356, 11.818], [5.014, 1.647, 7.124], [8.637, 0.316, 12.857], [9.459, 2.025, 10.958], [6.356, 9.006, 6.051], [0.539, 3.223, 7.846], [4.599, 8.04, 7.85], [5.788, 2.86, 10.977], [10.038, 4.216, 9.987], [6.122, 8.644, 10.809], [5.016, 5.669, 5.8], [3.93, 6.607, 8.276], [7.838, 10.49, 10.231], [1.238, 7.355, 9.106], [2.827, 5.135, 11.697], [9.648, 1.973, 6.117], [4.716, 5.544, 7.378], [1.272, 3.041, 12.011], [10.43, 6.488, 8.834], [6.643, 5.344, 5.716], [5.637, 10.237, 8.64], [2.336, 6.854, 8.034], [2.965, 3.714, 7.26], [6.07, 1.26, 8.271], [6.353, 4.361, 11.094], [5.654, 7.9, 12.205], [10.417, 3.417, 6.327], [4.815, 8.59, 6.32], [8.245, 1.027, 11.498], [9.85, 0.458, 8.36], [1.09, 0.818, 10.357], [4.182, 2.514, 15.848], [1.627, 3.363, 15.868], [1.862, 7.255, 10.603], [3.967, 4.629, 5.054], [7.546, 1.38, 7.624], [0.984, 8.976, 8.925], [4.851, 8.41, 15.069], [3.644, 0.997, 6.535], [3.87, 9.921, 6.105], [9.304, 4.615, 6.096], [4.206, 2.819, 11.471], [1.226, 3.705, 5.345], [9.197, 5.502, 9.355], [0.357, 2.869, 10.606], [8.76, 9.914, 6.278], [3.258, 1.998, 5.289], [0.588, 10.465, 9.181], [6.56, 6.601, 12.404], [5.842, 2.334, 9.446], [8.265, 4.696, 13.0], [2.36, 1.225, 14.573], [2.073, 2.758, 8.212], [10.158, 7.641, 18.323], [3.236, 9.096, 22.125], [8.492, 3.713, 18.14], [9.904, 10.072, 19.217], [1.484, 7.982, 22.41], [4.988, 7.912, 20.254], [1.51, 8.981, 16.761], [10.067, 5.064, 18.045], [3.312, 8.136, 18.291], [4.571, 0.411, 18.809], [8.483, 5.028, 20.028], [5.256, 9.365, 16.377], [1.131, 9.01, 18.717], [3.28, 6.471, 19.721], [1.547, 7.845, 20.293], [10.234, 0.069, 23.513], [8.483, 4.167, 23.939], [4.982, 4.166, 23.946], [2.94, 3.04, 18.299], [8.486, 1.361, 23.888], [1.486, 9.421, 23.937], [6.988, 5.108, 18.001], [5.001, 2.535, 20.304], [1.547, 5.356, 19.623], [10.233, 9.097, 22.124], [8.482, 9.419, 23.939], [4.983, 6.609, 23.889], [3.235, 5.316, 23.515], [10.231, 1.319, 21.928], [3.236, 0.066, 23.516], [1.481, 6.611, 23.882], [3.209, 5.674, 17.7], [1.48, 1.362, 23.886], [3.19, 1.736, 19.733], [10.131, 6.202, 19.792], [8.482, 2.23, 20.143], [6.734, 0.067, 23.515], [3.236, 3.847, 22.124], [8.482, 2.731, 22.413], [10.283, 2.5, 18.093], [6.73, 3.848, 22.126], [3.236, 1.32, 21.933], [4.984, 9.418, 23.942], [1.441, 4.5, 17.578], [6.728, 6.57, 21.933], [4.949, 5.356, 19.737], [6.731, 9.098, 22.123], [1.43, 2.523, 20.395], [10.233, 6.569, 21.929], [8.482, 7.982, 22.413], [6.732, 5.316, 23.517], [2.702, 7.279, 16.381], [6.759, 7.648, 18.212], [10.373, 1.443, 19.733], [8.458, 7.625, 20.266], [5.281, 8.985, 18.549], [1.486, 4.169, 23.939], [3.235, 6.57, 21.932], [4.987, 1.36, 23.891], [8.478, 3.558, 16.162], [8.485, 6.608, 23.883], [8.464, 8.838, 18.332], [6.824, 6.227, 19.752], [10.235, 3.845, 22.124], [4.984, 7.98, 22.414], [1.485, 2.731, 22.412], [10.235, 5.317, 23.512], [8.518, 9.543, 16.564], [6.59, 1.394, 19.734], [6.796, 2.417, 18.1], [4.983, 2.73, 22.416], [6.732, 1.322, 21.931], [9.991, 1.675, 15.734], [5.011, 4.019, 17.597], [3.163, 0.239, 16.494], [3.133, 3.644, 13.68], [3.271, 8.832, 14.914], [6.91, 1.482, 14.643], [1.279, 10.277, 12.916], [6.983, 10.026, 19.203], [1.829, 0.404, 18.924], [1.288, 6.008, 16.112], [9.223, 8.73, 14.569], [4.642, 6.887, 15.602], [7.77, 5.704, 15.343], [0.166, 5.063, 13.768]]}, "structure_after_r2SCAN": {"cell_angstrom": [10.5, 10.5, 29.0], "elements": "O Si O Si O O O Si O O Si Si O O Si Si O Si O Si O O O O O O Si O O Si Si O Si O O O O O O O O O Si O Si Si Si Si O O O O O O O O Si Si O O O O Si Si O O Si O O O O Si O O Hf O Hf O O O O O O O Hf Hf O Hf O O O O O O O O O O O Hf O Hf O O O Hf Hf O Hf O Hf O O O O Hf O O O O O Hf Hf Hf O Hf O Hf O O O O O Hf Hf O Hf Hf Hf O Hf O Hf O Tl La La O O Tl Tl O O O Tl O Tl Tl", "tags": "10011010111001110001011000111001110010000001100101111000100010110011111012112111111111122212211122222221211122212221212122211111222121122221112211111111111111", "positions_angstrom": [[6.763, 1.811, 11.78], [8.084, 5.656, 6.481], [2.458, 1.23, 7.678], [2.746, 2.592, 14.795], [4.205, 6.238, 9.793], [4.621, 7.228, 5.386], [1.922, 3.056, 9.763], [8.967, 0.831, 7.066], [4.061, 7.484, 12.032], [5.656, 8.657, 13.604], [2.857, 3.526, 12.02], [7.81, 8.662, 6.683], [7.625, 8.585, 8.316], [8.363, 6.056, 10.597], [3.249, 6.498, 11.065], [6.812, 9.412, 9.527], [8.011, 5.58, 8.11], [2.859, 3.557, 5.648], [8.404, 7.239, 6.154], [7.475, 5.343, 11.799], [5.014, 1.647, 7.124], [8.583, 0.211, 12.83], [9.396, 2.021, 10.992], [6.356, 9.006, 6.051], [0.539, 3.223, 7.846], [4.599, 8.04, 7.85], [5.788, 2.83, 10.978], [10.016, 4.173, 9.958], [6.111, 8.615, 10.769], [5.016, 5.669, 5.8], [3.93, 6.607, 8.276], [7.832, 10.484, 10.213], [1.236, 7.349, 9.105], [2.835, 5.094, 11.648], [9.648, 1.973, 6.117], [4.716, 5.544, 7.378], [1.243, 3.048, 11.995], [10.43, 6.488, 8.834], [6.643, 5.344, 5.716], [5.637, 10.237, 8.64], [2.336, 6.854, 8.034], [2.965, 3.714, 7.26], [6.07, 1.26, 8.271], [6.382, 4.322, 11.114], [5.655, 7.864, 12.159], [10.417, 3.417, 6.327], [4.815, 8.59, 6.32], [8.198, 1.0, 11.524], [9.85, 0.458, 8.36], [1.016, 0.894, 10.34], [4.055, 2.295, 15.713], [1.525, 3.2, 15.67], [1.862, 7.228, 10.594], [3.967, 4.629, 5.054], [7.546, 1.38, 7.624], [0.984, 8.976, 8.925], [4.704, 8.32, 14.92], [3.644, 0.997, 6.535], [3.87, 9.921, 6.105], [9.304, 4.615, 6.096], [4.192, 2.787, 11.395], [1.226, 3.705, 5.345], [9.203, 5.48, 9.351], [0.328, 2.8, 10.618], [8.76, 9.914, 6.278], [3.258, 1.998, 5.289], [0.547, 10.453, 9.216], [6.563, 6.576, 12.376], [5.866, 2.349, 9.426], [8.379, 4.732, 12.937], [2.287, 1.106, 14.315], [2.073, 2.758, 8.212], [9.933, 7.544, 18.046], [3.029, 8.97, 21.869], [8.31, 3.562, 17.955], [9.701, 9.971, 18.92], [1.276, 7.856, 22.155], [4.766, 7.787, 20.02], [1.307, 8.844, 16.496], [9.826, 4.987, 17.773], [3.09, 8.019, 18.047], [4.382, 0.294, 18.601], [8.291, 4.906, 19.812], [5.05, 9.284, 16.221], [0.914, 8.889, 18.454], [3.055, 6.354, 19.473], [1.316, 7.721, 20.03], [10.027, -0.057, 23.258], [8.276, 4.04, 23.684], [4.775, 4.04, 23.691], [2.749, 2.928, 18.079], [8.278, 1.234, 23.633], [1.279, 9.294, 23.681], [6.818, 4.981, 17.781], [4.8, 2.433, 20.048], [1.319, 5.232, 19.37], [10.026, 8.97, 21.868], [8.275, 9.292, 23.684], [4.776, 6.483, 23.634], [3.028, 5.19, 23.26], [10.024, 1.193, 21.673], [3.029, -0.061, 23.26], [1.274, 6.484, 23.626], [2.968, 5.557, 17.464], [1.273, 1.236, 23.63], [2.991, 1.624, 19.505], [9.918, 6.104, 19.534], [8.283, 2.106, 19.847], [6.527, -0.059, 23.26], [3.029, 3.72, 21.869], [8.275, 2.605, 22.158], [10.173, 2.468, 17.886], [6.523, 3.721, 21.87], [3.028, 1.193, 21.678], [4.777, 9.291, 23.687], [1.202, 4.34, 17.353], [6.521, 6.444, 21.678], [4.74, 5.268, 19.472], [6.524, 8.972, 21.868], [1.234, 2.393, 20.152], [10.026, 6.442, 21.673], [8.275, 7.856, 22.157], [6.525, 5.189, 23.262], [2.503, 7.14, 16.141], [6.551, 7.536, 17.964], [10.186, 1.326, 19.474], [8.251, 7.511, 20.003], [5.078, 8.865, 18.354], [1.279, 4.042, 23.683], [3.028, 6.444, 21.676], [4.78, 1.234, 23.636], [8.313, 3.392, 15.969], [8.278, 6.481, 23.628], [8.25, 8.746, 18.059], [6.634, 6.114, 19.511], [10.028, 3.718, 21.868], [4.777, 7.853, 22.159], [1.278, 2.604, 22.156], [10.028, 5.19, 23.257], [8.246, 9.515, 16.305], [6.367, 1.271, 19.478], [6.587, 2.284, 17.838], [4.776, 2.603, 22.16], [6.525, 1.195, 21.676], [9.876, 1.68, 15.301], [4.812, 3.942, 17.366], [2.949, 0.136, 16.341], [3.159, 3.587, 13.602], [3.13, 8.734, 14.678], [6.725, 1.047, 15.007], [1.694, 9.875, 12.761], [6.782, 9.899, 18.977], [1.638, 0.278, 18.663], [1.09, 5.864, 15.832], [9.288, 8.821, 14.365], [4.476, 6.793, 15.412], [7.994, 5.672, 15.361], [0.176, 5.48, 13.294]]}, "run_times": ["melt and quench of 2 cells with the learned potential PET-MAD, 64 runs (158 atoms): 2,806 to 4,915 s each on 4 vCPUs (AMD EPYC, Intel Xeon).", "r²SCAN relaxation, 125 runs (158 atoms): 82 to 870 s each on 16 vCPUs (AMD EPYC, Intel Xeon).", "HSE06 single point, 4 runs (158 atoms): 416 to 994 s each on 16 vCPUs (AMD EPYC, Intel Xeon)."]}